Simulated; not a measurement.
{"formula": "HgPuRuO6", "space_group": "C2/c", "property": "Bader charges", "method": {"name": "r²SCAN+U (U = 1 eV on Pu), with Bader's analysis of the density", "program": "our DFT code", "known_error": "In our tests on over 100 crystals, our DFT code's and VASP's mean charges of an element differed by 0.01 e in the median, and by about 0.3 e at most, in perchlorates, where our DFT code's match a calculation with all the electrons."}, "notes": ["A Bader charge is not an oxidation state: in a salt it's usually smaller, and in an alloy it also counts how the atoms share the space.", "Our own script averages the atoms' charges, and gives any maximum of the density on a bond between two like atoms of a non-metal or metalloid to those atoms.", "The values leave out spin–orbit coupling.", "The remaining notes are on the crystal's structure and ground state.", "The magnetic orders were compared without spin–orbit coupling, which is strong on Ru, and can change which is lowest.", "r²SCAN+U can choose the wrong magnetic order, or give one to a crystal that really has none."], "caution": "The crystal's structure or ground state is in some doubt; see the notes after the results.", "values": {"mean_charges_e": {"Hg": 1.2, "Pu": 2.61, "Ru": 2.09, "O": -0.98}, "mean_basin_volumes_Å3": {"Hg": 19.4, "Pu": 15.2, "Ru": 10.0, "O": 13.5}}, "structure": {"cell": {"a": 5.588, "b": 9.274, "c": 9.709, "beta": 92.98}, "sites": [["Hg", "4a", 0, 0, 0], ["Pu", "4e", 0, 0.3606, 0.25], ["Ru", "4e", 0, 0.6961, 0.25], ["O", "8f", 0.1194, 0.4599, 0.6406], ["O", "8f", 0.1515, 0.1571, 0.6347], ["O", "8f", 0.1971, 0.2068, 0.1426]], "relaxed_in": "r²SCAN+U (U = 1 eV on Pu)", "starting_structure": "a calculated one from the Alexandria database"}, "ground_state": {"method": "r²SCAN+U", "program": "our DFT code", "energy_above_hull_meV_per_atom": 132, "magnetic_order": "antiferromagnetic"}, "notes_on_the_results": {"notes": ["The remaining notes are on the crystal's structure and ground state.", "The crystal's relaxation began in space group P-31c with 18 atoms in the primitive cell, and didn't keep that symmetry.", "The ground state's moments on plutonium are the spins alone, without the orbital moments that spin–orbit coupling brings. The real moments on plutonium, and their order, may be quite different, or they may vanish.", "The ground state's band edges weren't searched for again with spin–orbit coupling, so its gap with that may be too wide.", "The crystal has moments on Ru, which has no U, and in our tests on such compounds the gap in r²SCAN+U was typically a third of HSE06's."]}, "run_times": {"this_property": ["Our DFT code, r²SCAN+U single point with Bader charges (36 atoms, 84 k-points, spin-polarised): 77 s on 16 vCPUs (AMD EPYC)."]}}